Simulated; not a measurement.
{"formula": "Ba2In2Ga", "space_group": "C2/m", "property": "orbital make-up of the electronic states", "method": {"name": "r²SCAN, with Löwdin's projections of the states", "program": "our DFT code", "known_error": "In our tests on 61 crystals, our DFT code and VASP agreed within 0.05 eV on a centre and 1 point on a share nine times in ten, but another choice of orbitals often changes a share by 10 to 60% of itself, and typically moves a centre by 0.1 eV, or by 0.3 for an early metal's d and 0.7 for a metal's p."}, "notes": ["Our DFT code projects the states on free atoms' orbitals, made orthogonal by Löwdin's method, and our own script averages over energy, so counts and shares are approximate.", "A shell's centre is the mean energy of the middle 80% of its filled states, over all its element's atoms, and its marks are the means around their 10% and 90% points. Its count includes its share of the bonds, so a formally empty shell has one too.", "Energies are from the Fermi level, and states are counted down to −17 eV. A shell may have gaps between its marks, so its centre is a mean and needn't be a level. Weight in a distant band can pull a mark far out, and the centre too.", "Densities of states are of both spins, and are converged to about 5%, except beside narrow peaks and in dips. Those at the Fermi level are averaged over about 0.1 eV, so beside a steep edge they take in its tail.", "The rest of the states lies in shells that aren't named, such as most elements' outer s, or in no orbital, as between the atoms. Most metals' empty p shells aren't projected on, so their neighbours' counts and shares take in part of that weight.", "The empty d shell of Ba is projected on for the shares, and not for the counts.", "The d shell of Ba is wide enough to take in part of the neighbours' states, so its weight at the Fermi level can be too high.", "These states are calculated without spin–orbit coupling, which would split Ba 5p and In 5p."], "structure": {"cell": {"a": 13.213, "b": 4.654, "c": 12.733, "beta": 113.44}, "sites": [["Ba", "4i", 0.1065, 0, 0.3964], ["Ba", "4i", 0.2917, 0, 0.8608], ["In", "4i", 0.0351, 0, 0.9072], ["In", "4i", 0.387, 0, 0.3794], ["Ga", "4i", 0.4431, 0, 0.1901]], "relaxed_in": "r²SCAN", "starting_structure": "a calculated one from the Alexandria database"}, "values": {"filled_shells": {"Ba 5p": {"electrons_per_atom": 6.0, "centre_eV": -14.0, "lower_mark_eV": -14.3, "upper_mark_eV": -13.9}, "In 5s": {"electrons_per_atom": 1.3, "centre_eV": -5.23, "lower_mark_eV": -7.3, "upper_mark_eV": -2.6}, "In 5p": {"electrons_per_atom": 2.6, "centre_eV": -1.54, "lower_mark_eV": -6.5, "upper_mark_eV": -0.3}, "Ga 4s": {"electrons_per_atom": 1.2, "centre_eV": -6.09, "lower_mark_eV": -7.5, "upper_mark_eV": -3.0}, "Ga 4p": {"electrons_per_atom": 2.6, "centre_eV": -1.84, "lower_mark_eV": -6.4, "upper_mark_eV": -0.3}}, "states_at_the_fermi_level_per_eV_per_atom": 0.54, "mean_states_per_eV_per_atom_in_ranges_from_the_fermi_level": {"−1.5 to 0 eV": 0.78, "−0.3 to 0 eV": 0.67, "0 to 0.3 eV": 0.52, "0 to 1.5 eV": 0.61}, "shares_at_the_fermi_level_percent": {"Ba 5d": 39, "In 5p": 37, "Ga 4p": 19, "In 5s": 1, "the rest": 4}, "states_at_the_fermi_level_per_eV_per_atom_of_its_element": {"Ba 5d": 0.52, "In 5s": 0.016, "In 5p": 0.5, "Ga 4s": 0.004, "Ga 4p": 0.5}}, "ground_state": {"method": "r²SCAN", "program": "our DFT code", "energy_above_hull_meV_per_atom": 50, "magnetic_order": "none"}, "notes_on_the_results": {"notes": ["Within 1.5 eV of the Fermi level the density of states, per eV and atom and averaged over about 0.1 eV, is highest (1.00) at −0.55 eV. It stays above half of that from −1.48 to +0.23 eV. Within 1.5 eV of the Fermi level it is lowest (0.42) at the upper end of that range."]}, "run_times": {"this_property": ["Our DFT code, r²SCAN single point with density of states, 2 runs (10 atoms, 8×8×8 k-mesh, 15×15×15 k-mesh for the density of states): 2.5 to 2.9 min each on 16 vCPUs (AMD EPYC).", "Of these, the runs added for the analysis of the shells (methods run: r²SCAN) used 39 vCPU-minutes.", "Of these, the runs added for the analysis of the Fermi level (methods run: r²SCAN) used 47 vCPU-minutes.", "A calculation may also rest on runs that weren't added for it."]}}